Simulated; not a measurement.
{"formula": "C19H16FN3O", "space_group": "P-1", "property": "band gap", "method": {"name": "HSE06, without phonons or spin–orbit coupling, but for the values that name the coupling", "program": "dft", "known_error": ""}, "notes": ["HSE06's band edges were sought on its k-mesh, at points where the ground state's bands lie at or near their edges, and where its own levels pointed to a narrower gap. So a place that symmetry doesn't fix is usually taken from those bands, and is only rough.", "Coordinates of k are in the reciprocal axes of the conventional cell."], "values": {"band_gap_eV": 3.39, "gap_type": "direct", "valence_top_at": "near k = (0.05, 0.44, −0.24)", "conduction_bottom_at": "near k = (0.05, 0.44, −0.24)", "least_direct_gap_eV": 3.39, "band_gap_with_spin_orbit_eV": 3.39}, "structure": {"cell": {"a": 6.216, "b": 10.277, "c": 11.816, "alpha": 100.93, "beta": 93.27, "gamma": 92.8}, "sites": [["C", "2i", 0.008, 0.1729, 0.4386], ["C", "2i", -0.0085, 0.6051, 0.8717], ["C", "2i", 0.0326, 0.1813, 0.5539], ["C", "2i", 0.0318, 0.5578, 0.7573], ["C", "2i", 0.0961, 0.1119, 0.2363], ["C", "2i", 0.0987, 0.766, 0.2482], ["C", "2i", 0.1404, 0.7728, 0.3723], ["C", "2i", 0.1591, 0.1243, 0.3541], ["C", "2i", 0.1546, 0.6775, 0.9462], ["C", "2i", 0.2304, 0.0609, 0.1512], ["C", "2i", 0.2278, 0.713, 0.1606], ["C", "2i", 0.2338, 0.58, 0.7162], ["C", "2i", 0.2829, 0.5227, 0.595], ["C", "2i", 0.3644, 0.0849, 0.3852], ["C", "2i", 0.3555, 0.7054, 0.9068], ["C", "2i", 0.3929, 0.6562, 0.7924], ["C", "2i", 0.4283, 0.0205, 0.1862], ["C", "2i", 0.4359, 0.651, 0.1656], ["C", "2i", 0.4987, 0.0317, 0.3014], ["H", "2i", 0.062, 0.858, 0.7884], ["H", "2i", 0.0955, 0.4985, 0.3012], ["H", "2i", 0.1647, 0.4129, 0.096], ["H", "2i", 0.1441, 0.797, 0.5954], ["H", "2i", 0.1789, 0.1547, 0.596], ["H", "2i", 0.1423, 0.4674, 0.5464], ["H", "2i", 0.1845, 0.0529, 0.0601], ["H", "2i", 0.3367, 0.6003, 0.5493], ["H", "2i", 0.3439, 1.0017, 0.6779], ["H", "2i", 0.4117, 0.4536, 0.5945], ["H", "2i", 0.42, 0.0975, 0.4753], ["H", "2i", 0.4308, 0.2736, 0.8097], ["H", "2i", 0.4673, 0.5899, 0.0829], ["H", "2i", 0.4369, 0.5913, 0.2326], ["H", "2i", 0.48, 0.7652, 0.9645], ["H", "2i", 0.4505, 0.3223, 0.2386], ["O", "2i", 0.3143, 0.7383, 0.4096], ["N", "2i", 0.0804, 0.2204, 0.9116], ["N", "2i", 0.0851, 0.1955, 0.8007], ["N", "2i", 0.1113, 0.7234, 0.0631], ["F", "2i", 0.4389, 0.0312, 0.8943]], "relaxed_in": "r²SCAN+rVV10", "starting_structure": "a measured one from the Crystallography Open Database"}, "ground_state": {"method": "r²SCAN+rVV10", "program": "dft", "energy_above_hull_meV_per_atom": 255, "band_gap_eV": 2.7, "magnetic_order": "none"}, "notes_on_the_results": {"notes": ["The valence bands are as high at the zone-boundary point k = (0, 0.5, −0.5), to within 0.01 eV.", "The conduction bands are as low at the zone-boundary point k = (0, 0.5, 0), to within 0.01 eV.", "Spin–orbit coupling doesn't change the gap in r²SCAN on this structure, and so is taken not to change HSE06's.", "The remaining notes are on the crystal's structure and ground state.", "Its volume ends 8% smaller than in the measured structure from which it began. The calculation leaves out thermal and zero-point expansion."]}, "run_times": {"this_property": ["HSE06 single point with band energies (80 atoms, 12 k-points, bands at 7 k-points): 74 s on 32 vCPUs (Intel Xeon).", "r²SCAN single point, 2 runs (80 atoms): 19 s (16 k-points) and 39 s (60 k-points) on 16 vCPUs (Intel Xeon).", "r²SCAN single point with band energies, 2 runs (80 atoms, 16 k-points): 13 s (bands at 30 k-points) and 27 s (bands at 67 k-points) on 16 vCPUs (AMD EPYC).", "r²SCAN+SOC single point with band energies (80 atoms, 16 k-points, with a search for the band edges over many further k-points): 28 s on 16 vCPUs (AMD EPYC).", "Together these used 73 vCPU-minutes.", "Of these, the runs added for a study of the band edges with spin–orbit coupling (methods run: r²SCAN, r²SCAN+SOC) used 34 vCPU-minutes.", "A calculation may also rest on runs that weren't added for it."]}}